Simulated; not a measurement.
{"formula": "Sr2ZrPt4Sn3", "space_group": "P-4m2", "property": "optical response and colour of a metal", "method": {"name": "r²SCAN", "program": "dft", "known_error": "In our tests on 21 metals, its reflectance near 633 nm missed the measured one by 4 percentage points in the median, but by 19 to 28 in copper, TiN and AuAl₂, and in an earlier test by 38 in VN."}, "notes": ["The spectrum is that of independent particles, without local fields or spin–orbit coupling. The free electrons' damping isn't calculated, but taken as 0.1 eV. The transitions between bands are smeared by 0.1 eV, and their lifetimes, which would smooth peaks and dips, are left out.", "A reflectance is a flat surface's at normal incidence, and the colour is that of its mirror reflection in daylight. They and ε are means over polarisations. The film is free-standing and has that mean ε, and the sunlight is AM1.5G. The sphere is far smaller than the wavelength, and a value for a range is a mean over photon energy. The dip is the lowest clear local minimum from 390 to 750 nm, and its place is only rough.", "The lowest plasmon is taken as the first energy at which ε₁ rises through zero with an ε₂ under 2, or under 5 if that zero is sharp. The strongest peak of energy loss can lie far higher. Over 8 eV ε₁ often grazes zero, so the plasmon can be many eV wide, and another zero could have counted. Its energy hasn't been tested against measurement."], "values": {"unscreened_plasma_energy_of_free_electrons_eV": 3.14, "least_unscreened_plasma_energy_over_polarisations_eV": 1.52, "polarisation_of_plasmon_and_onset": "across c", "lowest_plasmon_eV": 13.01, "interband_onset_eV": null, "reflectance_percent": {"450 nm": 44, "550 nm": 50, "633 nm": 45, "650 nm": 46}, "permittivity_at_633_nm": {"ε1": -1.6, "ε2": 9.9}, "dip_in_reflectance": {"wavelength_nm": 630, "reflectance_percent": 45}, "interband_ε2": {"0.5 eV": 67, "0.75 eV": 32, "1 eV": 31, "1.25 eV": 23, "1.5 eV": 24, "2 eV": 9.9, "3 eV": 12, "5 eV": 6.4}, "plasmonic_quality_−ε1/ε2_at_633_nm": 0.16, "colour_CIELAB": {"L*": 75, "a*": -3, "b*": 4, "C*": 5}, "sunlight_absorbed_by_an_opaque_piece_percent": 45, "daylight_through_a_10_nm_film_percent": 37, "width_of_hyperbolic_range_eV": 0.0, "absorption_of_a_small_sphere_in_water_um2_per_um3": {"400 to 700 nm": 19, "700 to 1350 nm": 8.0}, "mean_interband_ε2_from_800_to_2500_nm": 31}, "structure": {"cell": {"a": 4.596, "c": 10.978}, "sites": [["Sr", "2g", 0, 0.5, 0.264], ["Zr", "1a", 0, 0, 0], ["Pt", "1c", 0.5, 0.5, 0.5], ["Pt", "1d", 0, 0, 0.5], ["Pt", "2g", 0, 0.5, 0.8653], ["Sn", "1b", 0.5, 0.5, 0], ["Sn", "2g", 0, 0.5, 0.6245]], "relaxed_in": "r²SCAN", "starting_structure": "a calculated one from the Alexandria database"}, "ground_state": {"method": "r²SCAN", "program": "dft", "energy_above_hull_meV_per_atom": 101, "magnetic_order": "none"}, "notes_on_the_results": {"notes": ["The free electrons' plasma energy is 3.14 eV (3.7 across c and 1.5 along c). The plasmon is given for light polarised across c, where the crystal conducts best. That polarisation's ε₁ first rises through zero at 1.66 eV, but with an ε₂ of 9.6 that is too damped to count as a plasmon. The lowest zero that is sharp, or has little loss, is the plasmon at 13.01 eV.", "For light polarised across c, the ε₂ of the transitions between bands is already over 1 at 0.3 eV, the lowest energy that is looked at, so no onset is given. A clear window, in which it stays under 1 just above the plasmon, is looked for only where the plasmon lies under 5 eV.", "At 633 nm, by axis, ε is 4.9 + 7.7i across c and −15 + 14i along c. Depending on the polarisation, it reflects 31% across c and 73% along c, a contrast of 41 points by the unrounded values.", "Between 0.5 and 5 eV, a small sphere of it in water absorbs with its most prominent peak at 1.82 eV, where its cross-section for each volume is 13 μm² per μm³ and ε is 1.5 + 8.4i for the polarisation that absorbs most. By 5 eV that cross-section has risen further, to 63. The sphere's plasmon needs ε₁ near −3.5 and a small ε₂.", "From 1.67 eV to 3.03 eV, ε₁ is negative for one polarisation and positive for another, and that is the widest of several such stretches. But to count as hyperbolic it has to be larger in size than ε₂ in both, and no such range is 0.05 eV wide. Within that stretch it comes nearest at 2.04 eV, where ε is 7.1 + 9.0i across c and −12 + 13i along c."]}, "run_times": {"this_property": ["r²SCAN single point with independent-particle optics (10 atoms, 256 k-points, 128-point k-mesh for the optics, 177 bands, k·p interpolation between the k-points): 3.2 min on 4 vCPUs (Intel Xeon)."]}}